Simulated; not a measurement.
{"formula": "Mg6MnO8", "space_group": "Fm-3m", "property": "electronic permittivity and Born charges", "method": {"name": "HSE06 perturbation theory, with the ions held, on the structure from r²SCAN+U (U = 1.7 eV on Mn), in its magnetic order and averaged over that order's domains", "program": "dft", "known_error": "In our tests of HSE06 on 15 magnetic insulators, beside four in which it gave no value or didn't finish, the electronic permittivity was typically 6% from the measured one, and no crystal's mean error was much over 10%, except in two compounds of Eu, whose values were 20 and 51% too high."}, "notes": ["The indices and the reflectance, at normal incidence, hold well below the gap and above the vibrations, and the polarisability is by Clausius and Mossotti's relation.", "Tensors have x along a and y in the plane of a and b, and a Born tensor is that of the atom at its site's listed position, with a row for each direction of the field. An element's sites are numbered in the structure's order.", "The structure's stability wasn't tested in HSE06.", "The remaining notes are on the crystal's structure and ground state.", "In our tests on oxides, the gap in r²SCAN with a U missed measured ones by 0.5 eV on average, and was about as often too wide as too narrow.", "r²SCAN+U can choose the wrong magnetic order, or give one to a crystal that really has none."], "structure": {"cell": {"a": 8.367}, "sites": [["Mg", "24d", 0, 0.25, 0.25], ["Mn", "4a", 0, 0, 0], ["O", "8c", 0.25, 0.25, 0.25], ["O", "24e", 0.2287, 0, 0]], "relaxed_in": "r²SCAN+U (U = 1.7 eV on Mn)", "starting_structure": "a calculated one from the Open Quantum Materials Database"}, "values": {"electronic_permittivity": 3.33, "refractive_index": 1.82, "principal_refractive_indices": [1.825, 1.825, 1.825], "birefringence": 0.0, "reflectance_below_the_gap": 0.085, "electronic_polarisability_Å3_per_formula_unit": 15.3, "electronic_permittivity_tensor": [[3.33, 0, 0], [0, 3.33, 0], [0, 0, 3.33]], "born_charges_e": [{"site": "Mg", "mean": 1.98, "tensor": [[2.03, 0, 0], [0, 1.96, 0.82], [0, 0.82, 1.96]]}, {"site": "Mn", "mean": 3.07}, {"site": "O1", "mean": -1.92}, {"site": "O2", "mean": -1.86, "tensor": [[-2.39, 0, 0], [0, -1.59, 0], [0, 0, -1.59]]}]}, "ground_state": {"method": "r²SCAN+U", "program": "dft", "energy_above_hull_meV_per_atom": 0, "magnetic_order": "antiferromagnetic"}, "run_times": {"this_property": ["HSE06 single point (30 atoms, 16 k-points, spin-polarised): 1.9 min on 16 vCPUs (AMD EPYC).", "HSE06 DFPT permittivity and Born charges with their ground state, 2 runs (30 atoms, spin-polarised): 6.3 min (16 k-points) and 12 min (32 k-points) on 16 vCPUs (AMD EPYC).", "Together these used 5.4 vCPU-hours."]}}